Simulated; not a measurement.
{"material": "amorphous SiO₂/largely crystalline HfO₂ with an oxide layer of 75% Ba and 25% Mg", "family": "dipole layers between amorphous silica and largely crystalline hafnia", "design": {"dopant": "Ba", "codopant": "Mg", "share": 25}, "added_cations_1e14_per_cm2": {"Ba": 5.44, "Mg": 1.81}, "method": "Learned potentials made this structure. NEP89 quenched the two films, and PET-MAD relaxed them, and then, with every mass set to 25 u, melted the middle of the stack at 5000 K, held it at 3200 K for 4.5 ps, cooled it to 1400 K in 9 ps and then to 100 K, and relaxed it. r²SCAN at 500 eV (PAW, Γ point, dipole correction) then relaxed it for up to 12 steps, towards 0.12 eV/Å. Atoms tagged 0 stayed where the potentials put them, and those tagged 2 moved as one body. The undoped stacks' and crystalline oxides' values were calculated beforehand in the DFT code, with the same PAW files. A threshold shift is the vacuum step of a blank, which is the same stack with a layer of HfO₂, less this stack's.", "check_against_measurements": "This method missed its check: for six elements, differences between mean shifts were 0.32 V off, where 0.25 was allowed and predicting no change gives 0.44. That supports a large change's direction, and not its size. The other quantities are unchecked. No measured shift was compared for Ba.", "limits": "There is no silicon channel, gate metal or fixed charge, and the layer was put at the interface by hand. The potentials have no explicit long-range electrostatics. PET-MAD's energies favour large dipoles more than r²SCAN's do, so it probably exaggerates differences between layers. The slab's free faces can set its gap. The melt's height is fixed by an assumed volume for each oxide, which the added thickness mostly repeats.", "note": "This is one small glass. Its step scatters from glass to glass by 0.6 to 1.2 V, depending on the layer, so only the mean of many is a prediction. A state's shares are as the DFT code divides it among the atoms, and another division would give other shares.", "zero_of_the_shifts": "The blank only adds HfO₂ to HfO₂, which should shift nothing, yet its vacuum step lies 0.26 ± 0.05 V from that of the stack with no layer, for an unknown cause. So the zero of these shifts is unsure by about that much, and those from the blank were mostly more negative than the measured ones.", "threshold_shift_of_all_cells_V": {"mean": -1.314, "standard_error": 0.082, "cells": 126, "mean_from_the_stack_with_no_layer": -1.048}, "left_out_of_the_mean_because": "the gap was under 0.2 eV", "r2SCAN": {"vacuum_step_hafnia_less_silica_eV": 0.291, "slab_gap_eV": 0.015, "highest_filled_state_shares": {"O": 0.92, "Si": 0.03, "Hf": 0.04, "Mg": 0.0, "Ba": 0.01}, "lowest_empty_state_shares": {"O": 0.39, "Si": 0.57, "Hf": 0.0, "Mg": 0.0, "Ba": 0.04}, "threshold_shift_V": -1.29, "largest_force_left_eV_per_angstrom": 0.101, "dopants": {"Ba": {"effective_coordination_number": 6.41, "oxygen_bond_angstrom": 2.75, "share_of_its_oxygens_on_Si": 0.55, "share_of_its_oxygens_on_Hf": 0.55}, "Mg": {"effective_coordination_number": 3.98, "oxygen_bond_angstrom": 1.992, "share_of_its_oxygens_on_Si": 0.5, "share_of_its_oxygens_on_Hf": 0.5}}, "Si_O_Si_bridges": 42, "oxygens_on_one_Si": 11, "O_O_bonds": 0}, "structure_from_the_learned_potentials": {"cell_angstrom": [10.5, 10.5, 29.0], "elements": "O O Si Si Si Si O Si O O O Si O O O O O O O O Si Si Si Si O O O O O O O Si O O O O O O Si O Si O O O Si Si Si Si O O Si Si Si O O O Si O O O O O O Si Si Si O O O O O O Hf O O O Hf O Hf O O Hf Hf O Hf O O O O Hf O Hf Hf O O O O O O O O O O O O O O O O Hf O O Hf Hf O Hf O O O O Hf Hf Hf O Hf Hf Hf Hf O O O O O O Hf O O O O Hf Hf O O Hf O O O O Mg Ba Ba O O O Mg Ba O Ba Ba Ba", "tags": "0100001111100111010100100100001000100110110110111110111110110001001100001121112222212221222111221122212121111112122221121212122112112221121121211111111111111111", "positions_angstrom": [[1.488, 1.186, 6.807], [3.519, 1.422, 9.776], [5.208, 3.607, 6.151], [2.001, 6.512, 8.372], [0.108, 1.765, 7.502], [2.524, 10.424, 6.581], [0.647, 2.269, 13.901], [10.426, 1.033, 10.459], [4.972, 3.764, 11.851], [3.289, 9.7, 14.559], [6.028, 1.335, 11.071], [10.142, 4.735, 7.801], [2.964, 9.984, 8.1], [7.198, 9.405, 10.883], [4.774, 9.685, 10.101], [8.963, 7.697, 9.999], [0.076, 7.246, 5.008], [5.341, 9.684, 12.655], [6.92, 10.474, 6.02], [3.387, 0.7, 12.395], [5.449, 0.636, 6.354], [6.545, 5.991, 6.293], [4.884, 5.396, 11.501], [3.738, 6.014, 6.016], [5.057, 3.62, 7.768], [6.619, 3.748, 9.836], [7.717, 6.801, 5.537], [5.443, 2.107, 5.674], [2.614, 6.814, 5.184], [1.752, 9.341, 5.649], [2.266, 7.093, 9.868], [5.653, 4.68, 8.831], [9.348, 0.839, 6.992], [1.266, 7.563, 7.376], [9.39, 6.536, 13.488], [9.539, 5.99, 6.981], [3.376, 6.123, 7.601], [3.019, 8.594, 12.073], [8.433, 3.074, 16.171], [9.103, 8.836, 6.122], [3.706, 9.728, 13.023], [0.186, 1.865, 9.09], [10.342, 3.314, 7.021], [1.343, 0.389, 10.885], [6.3, 2.938, 11.296], [9.23, 7.217, 5.937], [2.639, 1.348, 11.141], [5.858, 10.225, 11.193], [4.724, 5.468, 9.865], [10.034, 2.148, 11.601], [0.744, 2.968, 12.486], [4.172, 0.146, 8.979], [2.463, 7.175, 11.512], [7.496, 3.163, 12.3], [6.881, 2.489, 15.846], [1.068, 6.922, 12.246], [0.385, 5.926, 13.371], [7.96, 9.428, 8.217], [2.091, 2.809, 11.579], [9.369, 10.398, 10.2], [6.523, 4.466, 5.725], [3.907, 4.44, 5.588], [3.986, 0.092, 5.834], [8.411, 9.137, 9.774], [1.427, 7.761, 5.759], [8.323, 10.082, 6.79], [6.15, 6.113, 12.152], [3.477, 6.005, 12.024], [5.176, 6.732, 5.826], [1.083, 5.178, 8.412], [6.45, 5.825, 7.943], [5.37, 0.556, 7.973], [7.424, 0.786, 19.694], [3.49, 5.677, 17.872], [7.53, 4.176, 22.17], [4.472, 8.257, 17.374], [4.029, 1.111, 19.786], [9.081, 5.505, 20.282], [7.531, 7.957, 23.549], [0.535, 6.71, 21.968], [4.03, 4.182, 22.18], [5.781, 5.292, 22.453], [4.028, 7.96, 23.555], [9.928, 7.967, 19.583], [5.781, 0.048, 22.462], [0.53, 4.181, 22.179], [9.28, 1.411, 23.942], [8.587, 2.625, 19.723], [2.279, 1.416, 23.949], [4.03, 2.712, 23.573], [5.78, 1.413, 23.939], [0.584, 6.005, 19.708], [8.05, 7.518, 19.981], [0.573, 1.019, 18.492], [2.28, 9.108, 23.986], [2.28, 3.86, 23.992], [6.035, 2.438, 19.557], [7.086, 0.948, 17.784], [9.277, 3.856, 23.991], [0.533, 9.435, 22.169], [4.023, 1.463, 21.986], [3.446, 2.914, 19.121], [2.279, 6.666, 23.933], [1.494, 9.188, 17.419], [7.529, 1.458, 21.984], [0.536, 3.962, 19.174], [1.124, 5.686, 14.754], [4.251, 0.688, 17.845], [0.91, 6.305, 17.772], [6.53, 8.132, 17.156], [5.888, 5.241, 20.353], [4.018, 6.711, 21.969], [7.782, 0.275, 15.962], [0.532, 7.958, 23.554], [5.782, 9.104, 23.981], [2.28, 0.054, 22.467], [7.53, 9.431, 22.163], [2.298, 0.135, 20.314], [8.489, 8.991, 16.436], [4.029, 9.435, 22.17], [0.762, 9.608, 19.292], [0.53, 2.711, 23.574], [5.407, 2.375, 17.352], [9.282, 6.661, 23.921], [0.016, 2.23, 19.888], [9.28, 5.292, 22.453], [2.28, 5.298, 22.458], [4.127, 4.731, 19.441], [5.656, 0.074, 20.419], [5.783, 3.858, 23.992], [6.064, 9.742, 15.809], [5.756, 4.288, 17.922], [5.778, 6.664, 23.92], [0.532, 1.463, 21.987], [7.53, 2.709, 23.57], [2.388, 5.316, 20.394], [9.4, 0.156, 20.325], [9.279, 9.101, 23.979], [7.25, 9.062, 19.066], [7.365, 4.264, 19.202], [9.282, 0.048, 22.462], [2.011, 7.898, 19.646], [7.529, 6.704, 21.966], [2.62, 7.507, 17.857], [8.454, 0.404, 14.08], [9.328, 1.732, 16.354], [4.117, 2.985, 16.03], [0.27, 4.513, 12.449], [8.793, 2.273, 13.485], [9.344, 6.323, 16.192], [8.586, 5.501, 11.072], [8.422, 4.09, 17.428], [8.795, 3.849, 14.818], [7.412, 6.534, 18.418], [4.203, 9.917, 16.317], [7.469, 8.284, 13.562], [6.714, 6.882, 15.667], [0.646, 0.086, 15.335], [5.729, 4.666, 14.767], [1.778, 3.843, 16.648]]}, "structure_after_r2SCAN": {"cell_angstrom": [10.5, 10.5, 29.0], "elements": "O O Si Si Si Si O Si O O O Si O O O O O O O O Si Si Si Si O O O O O O O Si O O O O O O Si O Si O O O Si Si Si Si O O Si Si Si O O O Si O O O O O O Si Si Si O O O O O O Hf O O O Hf O Hf O O Hf Hf O Hf O O O O Hf O Hf Hf O O O O O O O O O O O O O O O O Hf O O Hf Hf O Hf O O O O Hf Hf Hf O Hf Hf Hf Hf O O O O O O Hf O O O O Hf Hf O O Hf O O O O Mg Ba Ba O O O Mg Ba O Ba Ba Ba", "tags": "0100001111100111010100100100001000100110110110111110111110110001001100001121112222212221222111221122212121111112122221121212122112112221121121211111111111111111", "positions_angstrom": [[1.488, 1.186, 6.807], [3.554, 1.434, 9.764], [5.208, 3.607, 6.151], [2.001, 6.512, 8.372], [0.108, 1.765, 7.502], [2.524, 10.424, 6.581], [0.756, 2.201, 13.908], [10.455, 0.968, 10.441], [4.948, 3.661, 11.773], [3.277, 9.538, 14.454], [6.055, 1.274, 10.98], [10.142, 4.735, 7.801], [2.964, 9.984, 8.1], [7.223, 9.343, 10.84], [4.787, 9.646, 10.058], [8.968, 7.618, 9.938], [0.076, 7.246, 5.008], [5.362, 9.64, 12.599], [6.92, 10.474, 6.02], [3.401, 0.649, 12.364], [5.449, 0.636, 6.354], [6.545, 5.991, 6.293], [4.85, 5.302, 11.477], [3.738, 6.014, 6.016], [5.057, 3.62, 7.768], [6.63, 3.728, 9.796], [7.717, 6.801, 5.537], [5.443, 2.107, 5.674], [2.614, 6.814, 5.184], [1.752, 9.341, 5.649], [2.264, 7.071, 9.856], [5.653, 4.68, 8.831], [9.348, 0.839, 6.992], [1.266, 7.563, 7.376], [9.394, 6.379, 13.428], [9.539, 5.99, 6.981], [3.376, 6.123, 7.601], [3.067, 8.534, 11.971], [8.427, 2.793, 16.029], [9.103, 8.836, 6.122], [3.728, 9.66, 12.942], [0.141, 1.871, 9.093], [10.342, 3.314, 7.021], [1.395, 0.346, 10.797], [6.298, 2.871, 11.224], [9.23, 7.217, 5.937], [2.665, 1.32, 11.119], [5.887, 10.167, 11.142], [4.692, 5.433, 9.848], [10.065, 2.038, 11.624], [0.777, 2.894, 12.494], [4.172, 0.146, 8.979], [2.468, 7.116, 11.492], [7.498, 3.084, 12.223], [6.896, 2.183, 15.682], [1.065, 6.886, 12.214], [0.412, 5.837, 13.308], [7.96, 9.428, 8.217], [2.101, 2.768, 11.546], [9.427, 10.31, 10.171], [6.523, 4.466, 5.725], [3.907, 4.44, 5.588], [3.986, 0.092, 5.834], [8.438, 9.076, 9.747], [1.427, 7.761, 5.759], [8.323, 10.082, 6.79], [6.139, 5.986, 12.107], [3.451, 5.917, 12.003], [5.176, 6.732, 5.826], [1.083, 5.178, 8.412], [6.45, 5.825, 7.943], [5.37, 0.556, 7.973], [7.449, 0.336, 19.48], [3.568, 5.272, 17.654], [7.535, 3.701, 21.935], [4.486, 7.886, 17.178], [3.999, 0.701, 19.585], [9.046, 5.037, 20.041], [7.536, 7.482, 23.314], [0.54, 6.235, 21.732], [4.035, 3.707, 21.944], [5.786, 4.817, 22.218], [4.033, 7.485, 23.319], [9.918, 7.464, 19.31], [5.786, -0.427, 22.226], [0.535, 3.706, 21.944], [9.285, 0.936, 23.706], [8.639, 2.145, 19.522], [2.284, 0.941, 23.714], [4.035, 2.237, 23.338], [5.785, 0.938, 23.704], [0.579, 5.512, 19.502], [8.035, 7.092, 19.784], [0.583, 0.528, 18.193], [2.285, 8.633, 23.75], [2.285, 3.385, 23.757], [6.036, 2.034, 19.396], [7.057, 0.583, 17.587], [9.282, 3.381, 23.756], [0.538, 8.96, 21.934], [4.028, 0.988, 21.751], [3.48, 2.505, 18.891], [2.284, 6.19, 23.697], [1.431, 8.669, 17.192], [7.534, 0.983, 21.749], [0.539, 3.47, 18.965], [1.171, 5.581, 14.669], [4.225, 0.295, 17.639], [0.985, 5.813, 17.596], [6.539, 7.824, 16.991], [5.919, 4.823, 20.143], [4.023, 6.236, 21.733], [7.809, -0.02, 15.765], [0.537, 7.483, 23.319], [5.787, 8.629, 23.746], [2.285, -0.421, 22.232], [7.535, 8.956, 21.928], [2.262, -0.264, 20.073], [8.521, 8.708, 16.236], [4.034, 8.96, 21.934], [0.738, 9.115, 19.075], [0.535, 2.236, 23.338], [5.379, 1.971, 17.147], [9.286, 6.186, 23.686], [0.068, 1.714, 19.647], [9.285, 4.817, 22.218], [2.285, 4.823, 22.223], [4.153, 4.322, 19.247], [5.652, -0.339, 20.169], [5.788, 3.383, 23.756], [6.082, 9.44, 15.614], [5.766, 3.835, 17.795], [5.783, 6.189, 23.684], [0.537, 0.988, 21.751], [7.535, 2.234, 23.334], [2.388, 4.87, 20.151], [9.44, -0.324, 20.075], [9.284, 8.626, 23.744], [7.303, 8.697, 18.882], [7.427, 3.795, 19.1], [9.287, -0.427, 22.227], [2.038, 7.494, 19.438], [7.534, 6.23, 21.73], [2.643, 7.083, 17.657], [8.439, 0.179, 13.884], [9.327, 1.46, 16.196], [4.144, 2.627, 15.809], [0.298, 4.435, 12.375], [8.765, 2.059, 13.36], [9.357, 6.066, 16.116], [8.594, 5.414, 11.101], [8.416, 3.771, 17.308], [8.78, 3.615, 14.702], [7.356, 6.211, 18.207], [4.228, 9.544, 16.148], [7.417, 8.077, 13.46], [6.742, 6.595, 15.5], [0.723, -0.124, 15.368], [5.796, 4.383, 14.643], [1.777, 3.513, 16.428]]}, "run_times": ["melt and quench of 2 cells with the learned potential PET-MAD, 64 runs (160 atoms): 1,938 to 5,224 s each on 4 vCPUs (AMD EPYC, Intel Xeon).", "r²SCAN relaxation, 127 runs (160 atoms): 118 to 1,087 s each on 16 vCPUs (AMD EPYC, Intel Xeon).", "HSE06 single point, 4 runs (160 atoms): 480 to 941 s each on 16 vCPUs (AMD EPYC, Intel Xeon)."]}